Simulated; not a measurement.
{"formula": "PtS", "space_group": "P4_2/m", "property": "elastic stiffness", "method": {"name": "r²SCAN, from the stresses under strains of about 1% with the atoms relaxed, at 0 K", "program": "dft", "known_error": "In our tests of r²SCAN on semiconductors and insulators without moments, the bulk modulus was typically 6% from the measured one (167 crystals), and the shear modulus 4%, mostly too high (57)."}, "notes": ["The constants are the independent ones, in Voigt's notation, with x along a and y in the plane of a and b.", "The first three moduli are a polycrystal's, as Hill's means of Reuss's and Voigt's bounds, and they give the sound speeds and the Debye temperature. The hydrostatic bulk modulus is a single crystal's, in the limit of zero pressure. The minimum conductivity is Cahill's estimate of what vibrations alone would carry in the same solid fully disordered, at high temperature, and isn't the crystal's.", "An elastically stable crystal can still have unstable vibrations.", "The values leave out spin–orbit coupling.", "The remaining notes are on the crystal's structure and ground state.", "A real form can lie above another if it is made at high pressure or temperature. DFT can also misrank two forms, as r²SCAN puts rutile above anatase, and hcp Co above bcc."], "caution": "The crystal's structure or ground state is in some doubt; see the notes after the results.", "values": {"bulk_modulus_GPa": 159, "shear_modulus_GPa": 55.7, "young_modulus_GPa": 150, "poisson_ratio": 0.34, "elastically_stable": true, "elastic_constants_GPa": {"C11": 235, "C12": 120, "C13": 114, "C33": 266, "C44": 47.9, "C66": 63.9, "C16": -21.6}, "density_g_per_cm3": 11.0, "hydrostatic_bulk_modulus_GPa": 159, "bulk_modulus_bounds_GPa": [159, 159], "shear_modulus_bounds_GPa": [53.5, 57.9], "universal_anisotropy_index": 0.41, "bulk_over_shear_modulus": 2.85, "young_moduli_along_x_y_z_GPa": [145, 145, 193], "linear_compressibilities_along_x_y_z_per_TPa": [2.22, 2.22, 1.87], "longitudinal_sound_speed_km_per_s": 4.61, "transverse_sound_speed_km_per_s": 2.25, "mean_sound_speed_km_per_s": 2.53, "debye_temperature_K": 292, "minimum_lattice_thermal_conductivity_W_per_m_K": 0.76}, "measured": ["Measured on PtS (P42/mmc): density 10.25 g/cm³.", "Measured on PtS (tetragonal, P42/mmc): density 10.25 g/cm³ (298 K).", "Measured on PtS (cooperite, P42/mmc): density 10.254 g/cm³ (298 K, X-ray diffraction)."], "structure": {"cell": {"a": 6.449, "c": 6.618}, "sites": [["Pt", "2c", 0, 0.5, 0], ["Pt", "2e", 0, 0, 0.25], ["Pt", "4j", 0.4709, 0.2557, 0], ["S", "8k", 0.1936, 0.3073, 0.227]], "relaxed_in": "r²SCAN", "starting_structure": "a calculated one from the Materials Project"}, "ground_state": {"method": "r²SCAN", "program": "dft", "energy_above_hull_meV_per_atom": 36, "magnetic_order": "none"}, "notes_on_the_results": {"notes": ["The remaining notes are on the crystal's structure and ground state.", "The crystal lies 36 meV per atom above another structure of this formula, a measured one (COD 1011334) in space group P4_2/mmc.", "In r²SCAN, a gap as narrow as this crystal's is often half the real one, or less."]}, "run_times": {"this_property": ["r²SCAN relaxation in a fixed cell for the elastic constants, 4 runs (16 atoms, 9×9×9 k-mesh, 4 steps): 87 s to 2.5 min each on 16 vCPUs (AMD EPYC), summing to 7.5 min."]}}